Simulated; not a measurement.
{"formula": "NbMnRu2", "space_group": "P4/mmm", "property": "plasma frequency and Fermi velocity", "method": {"name": "r²SCAN", "program": "The DFT code and BoltzTraP2 26.3.1", "known_error": "In our tests on 28 metals, its plasma frequencies missed the measured ones by 13% in the median and were mostly too high, most of all in the magnets Fe and FeSn, at 1.7 and 2.6 times the measured."}, "notes": ["BoltzTraP2 interpolated the bands from 1024 irreducible k-points. The sums over the Fermi surface are at 300 K, without spin–orbit coupling, averaged over magnetic domains. The plasma frequency is Drude's, unscreened. All electrons are taken to have one mean free path λ, which isn't calculated. Correlations that make electrons heavier are left out.", "These are the figures of the magnetic order that is given, and can change much with that order.", "The remaining notes are on the crystal's structure and ground state.", "A non-collinear magnetic order, of which none was calculated, may be lower.", "r²SCAN can give a metal moments that are too large, or that the real one lacks, and can choose the wrong order."], "structure": {"cell": {"a": 3.138, "c": 6.041}, "sites": [["Nb", "1a", 0, 0, 0], ["Mn", "1b", 0, 0, 0.5], ["Ru", "2h", 0.5, 0.5, 0.2514]], "relaxed_in": "r²SCAN", "starting_structure": "a calculated one from the Open Quantum Materials Database"}, "values": {"plasma_frequency_eV": 3.41, "rms_fermi_velocity_1e5_m_per_s": 4.41, "resistivity_times_mean_free_path_1e-16_ohm_m2": 20.7, "lowest_plasma_frequency_eV": 3.37, "highest_plasma_frequency_eV": 3.43, "resistivity_times_mean_free_path_along_best_axis_1e-16_ohm_m2": 19.3, "resistivity_times_mean_free_path_along_worst_axis_1e-16_ohm_m2": 24.3}, "ground_state": {"method": "r²SCAN", "program": "dft", "energy_above_hull_meV_per_atom": 20, "magnetic_order": "antiferromagnetic"}, "notes_on_the_results": {"notes": ["The plasma frequency is 3.43 eV in the ab plane and 3.37 along c, with a root mean square of 3.41. On their own k-mesh, these sums have 0.34 states per eV and atom at the Fermi level.", "The resistivity times λ is 19.3 × 10⁻¹⁶ Ω m² in the ab plane and 24.3 along c, with a harmonic mean of 20.7.", "The remaining notes are on the crystal's structure and ground state.", "The crystal lies 20 meV per atom above another structure of this formula, one from the Materials Project in space group Fm-3m."]}, "run_times": {"this_property": ["r²SCAN single point with band energies, 10 runs (16 atoms, 384 k-points, spin-polarised): from 46 s (bands at 196 k-points) to 2.0 min (bands at 341 k-points) on 16 vCPUs, summing to 12 min.", "BoltzTraP2, band interpolation and Boltzmann transport, 4 runs (16 atoms, 18 bands): from 5 s (152 irreducible k-points) to 10 s (1,024 irreducible k-points) on 4 vCPUs (Intel Xeon), summing to 26 s.", "Together these used 3.3 vCPU-hours."]}}